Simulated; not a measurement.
{"formula": "NbP2", "space_group": "C2/m", "property": "surface energy and work function", "of": {"face": "(1 0 -1)", "termination": "P, with P at 0.62 Å and Nb at 1.08 Å beneath it as cut"}, "method": {"name": "r²SCAN on a slab", "program": "dft", "known_error": "In our r²SCAN tests, work functions were 0.2 eV too low on average and up to 0.7 (37 faces of 16 crystals), and five elements' mean surface energies within 21% of measurement; compounds' are untested."}, "notes": ["The surface stress is rough: in our test on one face of a metal, it went from 0.8 to 1.9 N/m with the mesh and the thickness.", "The cut breaks 14.4 Nb–P (2.58 to 2.62 Å) bonds per nm², for the two new faces together.", "The slab is bare and stoichiometric. A learned potential (PET-OMat) chose its cut and starting positions, from which r²SCAN relaxed it. A reconstruction may have been missed, and no other thickness was tried."], "structure": {"cell": {"a": 8.874, "b": 3.294, "c": 7.558, "beta": 119.06}, "sites": [["Nb", "4i", 0.1598, 0, 0.2008], ["P", "4i", 0.1332, 0, 0.5265], ["P", "4i", 0.4032, 0, 0.0988]], "relaxed_in": "r²SCAN", "starting_structure": "a calculated one from the Materials Project", "slab": {"atoms": 30, "thickness_A": 17.4, "surface_cell": {"a": 3.29, "b": 8.41, "gamma": 90.0}}}, "values": {"surface_energy_J_per_m2": 1.23, "work_function_eV": 5.32, "tensile_surface_stress_averaged_over_directions_N_per_m": 1.7, "outer_atoms_move_out_from_slab_middle_A": {"P": -0.09}}, "ground_state": {"method": "r²SCAN", "program": "dft", "energy_above_hull_meV_per_atom": 0, "magnetic_order": "none"}, "run_times": {"this_property": ["The learned potential PET-OMat, first guess at the structure, which DFT may not use (6 atoms): 8 s on 4 vCPUs (AMD EPYC).", "The learned potential PET-OMat, screening and relaxations of candidate slabs, 3 runs (at most 112 atoms): from 28 s (1 face) to 3.6 min (13 faces) on 16 vCPUs, summing to 4.5 min.", "r²SCAN relaxation in a fixed cell, 4 runs (cell with vacuum): from 16 s (12 atoms, 121 k-points, 6 steps) to 38 s (24 atoms, 55 k-points, 9 steps) on 16 vCPUs (AMD EPYC), summing to 1.9 min.", "r²SCAN single point, 8 runs: from 16 s (6 atoms, 2,261 k-points) to 32 s (24 atoms, 119 k-points, cell with vacuum) on 16 vCPUs (AMD EPYC), summing to 3.0 min.", "Together these used 2.5 vCPU-hours.", "These runs were for 4 cuts of its faces together."]}}